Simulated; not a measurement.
{"formula": "Sc3MgIn4", "space_group": "I4/mmm", "property": "surface energy and work function", "of": {"face": "(1 0 1)", "termination": "half a plane of Mg, with In at 0.54 Å beneath it as cut"}, "method": {"name": "r²SCAN on a slab", "program": "dft", "known_error": "In our r²SCAN tests on four faces of Fe and Ni, work functions were 0.25 to 1.0 eV too low, and Fe's mean surface energy matched measurement; other magnets' are untested."}, "notes": ["The slab was started in the crystal's magnetic order, and no other was tried at the face.", "The surface stress is rough: in our test on one face of a metal, it went from 0.8 to 1.9 N/m with the mesh and the thickness.", "The moments are sizes, for each element's outermost atoms, however deep those lie. Each is within a sphere whose radius is about 0.4 of its atom's shortest bond, so a change in that bond at the face changes the value by that alone.", "The cut leaves half of one plane on each side, and a face that ends in a whole plane can have very different values.", "The slab is bare and stoichiometric. A learned potential (PET-OMat) chose its cut and starting positions, from which r²SCAN relaxed it. A reconstruction may have been missed, and no other thickness was tried.", "The remaining notes are on the crystal's structure and ground state.", "r²SCAN can give a metal moments that are too large, or that the real one lacks, and can choose the wrong order."], "caution": "The crystal's structure or ground state is in some doubt; see the notes after the results.", "values": {"surface_energy_J_per_m2": 1.05, "work_function_eV": 3.84, "tensile_surface_stress_averaged_over_directions_N_per_m": 1.5, "outer_atoms_move_out_from_slab_middle_A": {"Mg": -0.09}, "moment_within_spheres_of_topmost_atoms_μB": {"Sc": 0.15}, "their_moment_within_spheres_in_the_crystal_μB": {"Sc": 0.38}}, "structure": {"cell": {"a": 4.494, "c": 17.522}, "sites": [["Sc", "2a", 0, 0, 0], ["Sc", "4e", 0, 0, 0.2453], ["Mg", "2b", 0, 0, 0.5], ["In", "8g", 0, 0.5, 0.1241]], "relaxed_in": "r²SCAN", "starting_structure": "a calculated one from the Alexandria database", "slab": {"atoms": 48, "thickness_A": 13.1, "surface_cell": {"a": 8.99, "b": 9.32, "gamma": 104.0}}}, "ground_state": {"method": "r²SCAN", "program": "dft", "energy_above_hull_meV_per_atom": 23, "magnetic_order": "ferromagnetic", "kind_of_order_is_decided_in_this_method": false}, "notes_on_the_results": {"notes": ["The cut breaks 14.8 Sc–In (3.09 to 3.21 Å), 9.8 In–In (3.18 Å), 9.8 Mg–In (3.13 Å), 4.9 Sc–Mg (3.18 Å) and 4.9 Sc–Sc (3.18 Å) bonds per nm², for the two new faces together.", "Another cut of this face gives 1.08 J/m², as the mean of its two sides.", "The remaining notes are on the crystal's structure and ground state.", "The magnetic order is undecided, since the lowest states are too close to rank with confidence."]}, "run_times": {"this_property": ["The learned potential PET-OMat, first guess at the structure, which DFT may not use (8 atoms): 7 s on 4 vCPUs (AMD EPYC).", "The learned potential PET-OMat, screening and relaxations of candidate slabs, 3 runs (at most 96 atoms): from 33 s (1 face) to 3.6 min (14 faces) on 16 vCPUs (AMD EPYC), summing to 5.0 min.", "r²SCAN relaxation in a fixed cell, 3 runs (spin-polarised, cell with vacuum, 5 steps): from 72 s (32 atoms, 36 k-points) to 5.0 min (48 atoms, 20 k-points) on 16 vCPUs, summing to 11 min.", "r²SCAN relaxation in a fixed cell (16 atoms, 81 k-points, spin-polarised, cell with vacuum, 4 steps): 2.2 min on 4 vCPUs (Intel Xeon Platinum 8488C).", "r²SCAN single point, 4 runs (spin-polarised): from 95 s (8 atoms, 1,170 k-points) to 8.4 min (48 atoms, 42 k-points, cell with vacuum) on 16 vCPUs (Intel Xeon), summing to 20 min.", "r²SCAN single point, 3 runs (spin-polarised): from 3.7 min (16 atoms, 169 k-points, cell with vacuum) to 4.5 min (8 atoms, 1,352 k-points) on 4 vCPUs (Intel Xeon), summing to 13 min.", "r²SCAN single point (16 atoms, 630 k-points, spin-polarised): 10 s on one H100 GPU.", "Together these used 10 vCPU-hours and 10 s of an H100.", "These runs were for 4 cuts of its faces together."]}}